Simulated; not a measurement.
{"formula": "C7H7I2N", "space_group": "Pbcn", "property": "Bader charges", "method": {"name": "r²SCAN+rVV10, with Bader's analysis of the density", "program": "our DFT code", "known_error": "In our tests on over 100 crystals, our DFT code's and VASP's mean charges of an element differed by 0.01 e in the median, and by about 0.3 e at most, in perchlorates, where our DFT code's match a calculation with all the electrons."}, "notes": ["Sites are numbered by element in the order of the structure's list, and are given only where an element's atoms differ by 0.05 e or more.", "A Bader charge is not an oxidation state: in a salt it's usually smaller, and in an alloy it also counts how the atoms share the space.", "Our own script averages the atoms' charges, and gives any maximum of the density on a bond between two like atoms of a non-metal or metalloid to those atoms.", "The values leave out spin–orbit coupling.", "The remaining notes are on the crystal's structure and ground state.", "In a crystal of molecules, the gap in r²SCAN+rVV10 was typically 35 to 45% narrower than by G₀W₀ in our tests."], "values": {"mean_charges_e": {"C": 0.11, "H": 0.04, "N": -1.32, "I": 0.12}, "charges_of_unlike_sites_e": {"C1": -0.03, "C2": 0.4, "C3": 0.03, "C4": -0.02}, "mean_basin_volumes_Å3": {"C": 9.5, "H": 6.5, "N": 15.9, "I": 46.0}}, "structure": {"cell": {"a": 7.547, "b": 14.552, "c": 8.018}, "sites": [["C", "4c", 0, 0.032, 0.25], ["C", "8d", 0.1236, 0.11, 0.6694], ["C", "8d", 0.1366, 0.0141, 0.6685], ["C", "8d", 0.2146, 0.4628, 0.5895], ["H", "4c", 0, 0.1067, 0.25], ["H", "8d", 0.087, 0.487, 0.6366], ["H", "8d", 0.212, 0.473, 0.4546], ["H", "8d", 0.2253, 0.3895, 0.6147], ["N", "4c", 0, 0.8434, 0.25], ["I", "8d", 0.1903, 0.3113, 0.0321]], "relaxed_in": "r²SCAN+rVV10", "starting_structure": "a measured one from the Crystallography Open Database"}, "ground_state": {"method": "r²SCAN+rVV10", "program": "our DFT code", "energy_above_hull_meV_per_atom": 255, "magnetic_order": "none"}, "run_times": {"this_property": ["Our DFT code, r²SCAN+rVV10 single point with Bader charges (68 atoms, 48 k-points): 49 s on 16 vCPUs (Intel Xeon)."]}}